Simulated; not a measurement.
{"material": "amorphous SiO₂/largely crystalline HfO₂ with an oxide layer of 50% Pb and 50% Ti", "family": "dipole layers between amorphous silica and largely crystalline hafnia", "design": {"dopant": "Ti", "codopant": "Pb", "share": 50}, "added_cations_1e14_per_cm2": {"Pb": 3.63, "Ti": 3.63}, "method": "Learned potentials made this structure. NEP89 quenched the two films, and PET-MAD relaxed them, and then, with every mass set to 25 u, melted the middle of the stack at 5000 K, held it at 3200 K for 4.5 ps, cooled it to 1400 K in 9 ps and then to 100 K, and relaxed it. r²SCAN at 500 eV (PAW, Γ point, dipole correction) then relaxed it for up to 12 steps, towards 0.12 eV/Å. Atoms tagged 0 stayed where the potentials put them, and those tagged 2 moved as one body. The undoped stacks' and crystalline oxides' values were calculated beforehand in the DFT code, with the same PAW files. A threshold shift is the vacuum step of a blank, which is the same stack with a layer of HfO₂, less this stack's.", "check_against_measurements": "This method missed its check: for six elements, differences between mean shifts were 0.32 V off, where 0.25 was allowed and predicting no change gives 0.44. That supports a large change's direction, and not its size. The other quantities are unchecked. No measured shift was compared for Pb. Measured with Ti alone, in other stacks: about +0.25 V for 1 nm of its oxide (Maeng et al., Applied Physics Letters 96, 082905, 2010).", "limits": "There is no silicon channel, gate metal or fixed charge, and the layer was put at the interface by hand. The potentials have no explicit long-range electrostatics. PET-MAD's energies favour large dipoles more than r²SCAN's do, so it probably exaggerates differences between layers. The slab's free faces can set its gap. The melt's height is fixed by an assumed volume for each oxide, which the added thickness mostly repeats.", "note": "This is one small glass. Its step scatters from glass to glass by 0.6 to 1.2 V, depending on the layer, so only the mean of many is a prediction. A state's shares are as the DFT code divides it among the atoms, and another division would give other shares.", "zero_of_the_shifts": "The blank only adds HfO₂ to HfO₂, which should shift nothing, yet its vacuum step lies 0.26 ± 0.05 V from that of the stack with no layer, for an unknown cause. So the zero of these shifts is unsure by about that much, and those from the blank were mostly more negative than the measured ones.", "threshold_shift_of_all_cells_V": {"mean": -0.456, "standard_error": 0.061, "cells": 127, "mean_from_the_stack_with_no_layer": -0.196}, "r2SCAN": {"vacuum_step_hafnia_less_silica_eV": -1.058, "slab_gap_eV": 3.05, "highest_filled_state_shares": {"O": 0.79, "Si": 0.0, "Hf": 0.04, "Pb": 0.17, "Ti": 0.0}, "lowest_empty_state_shares": {"O": 0.24, "Si": 0.02, "Hf": 0.01, "Pb": 0.0, "Ti": 0.73}, "threshold_shift_V": -0.311, "largest_force_left_eV_per_angstrom": 0.107, "dopants": {"Pb": {"effective_coordination_number": 3.23, "oxygen_bond_angstrom": 2.357, "share_of_its_oxygens_on_Si": 0.33, "share_of_its_oxygens_on_Hf": 0.67}, "Ti": {"effective_coordination_number": 4.36, "oxygen_bond_angstrom": 1.864, "share_of_its_oxygens_on_Si": 0.38, "share_of_its_oxygens_on_Hf": 0.56}}, "Si_O_Si_bridges": 41, "oxygens_on_one_Si": 14, "O_O_bonds": 0}, "structure_from_the_learned_potentials": {"cell_angstrom": [10.5, 10.5, 29.0], "elements": "O O Si O O O O Si Si O O Si O O O Si O O Si Si Si O O Si O O O Si O O Si Si O O O O O Si Si O O O Si Si O O Si O O Si O O O O O O O O O Si O Si Si O O O O Si Si O O Si Hf O O O Hf Hf O O O Hf O Hf O Hf Hf O O Hf Hf O O O O Hf O O O O Hf Hf O Hf Hf O O O O O O O O O Hf Hf Hf Hf O O O O O Hf O O Hf O O O O Hf O O O Hf Hf O O O Hf O O O Pb Pb O O O Ti O O Ti O O O O O Ti O Pb O Pb Ti", "tags": "10001011101011000110110111110011001110110101000100010101111001010000100011221212111121222222212221121212211211221112122212211111111212221122122111111111111111111111", "positions_angstrom": [[7.92, 6.694, 11.495], [0.514, 7.755, 7.888], [7.578, 5.099, 5.926], [5.448, 2.96, 7.281], [2.091, 1.361, 13.472], [6.96, 9.418, 5.709], [9.219, 10.418, 12.444], [6.308, 6.456, 11.216], [3.144, 0.276, 9.466], [1.35, 4.02, 5.342], [1.455, 2.047, 16.18], [0.034, 3.964, 6.326], [2.294, 0.955, 10.774], [2.951, 10.484, 15.502], [3.249, 5.728, 5.572], [6.077, 6.374, 8.18], [7.47, 6.648, 5.353], [9.637, 6.256, 9.404], [2.138, 2.098, 12.012], [3.808, 7.034, 6.336], [7.495, 3.558, 13.622], [5.38, 5.267, 11.897], [5.039, 7.69, 5.508], [10.112, 3.692, 12.614], [9.953, 4.98, 11.666], [8.079, 9.562, 10.07], [7.692, 1.346, 10.466], [4.191, 8.802, 11.268], [6.71, 7.757, 7.613], [0.316, 5.029, 7.518], [7.934, 0.419, 9.12], [5.278, 0.311, 12.849], [4.504, 6.445, 7.71], [2.979, 3.756, 7.413], [10.489, 4.068, 14.133], [4.347, 9.841, 10.041], [7.558, 5.17, 13.822], [4.164, 3.02, 8.238], [9.45, 6.342, 11.004], [0.389, 10.421, 14.833], [4.05, 3.232, 5.09], [1.738, 6.103, 9.664], [5.555, 2.891, 5.674], [1.697, 0.888, 15.059], [9.461, 0.794, 8.52], [3.743, 1.508, 8.646], [9.966, 0.881, 6.991], [6.722, 10.19, 12.416], [0.534, 10.145, 6.678], [2.902, 4.169, 5.822], [2.411, 9.718, 8.418], [6.26, 6.036, 9.69], [6.595, 4.036, 5.162], [8.646, 2.997, 12.62], [0.008, 2.388, 6.714], [2.552, 6.892, 18.207], [4.153, 9.63, 12.662], [2.5, 6.064, 12.389], [2.724, 8.15, 11.005], [0.559, 6.25, 8.529], [9.084, 4.483, 5.761], [7.97, 0.006, 11.446], [1.488, 8.949, 7.332], [4.685, 3.599, 9.673], [8.576, 0.774, 6.181], [6.12, 1.372, 5.499], [6.996, 5.216, 7.462], [7.029, 0.372, 6.435], [1.802, 6.821, 11.149], [2.605, 8.134, 6.446], [6.599, 0.377, 8.06], [6.583, 7.89, 5.989], [1.88, 2.15, 18.213], [5.609, 7.707, 18.929], [6.449, 5.495, 23.902], [1.53, 0.247, 22.096], [7.224, 2.726, 16.96], [2.641, 8.994, 22.378], [5.189, 2.888, 16.435], [9.307, 3.745, 21.898], [7.146, 3.88, 18.613], [3.882, 7.028, 19.739], [8.699, 10.158, 17.977], [9.203, 3.792, 19.545], [4.007, 1.997, 23.867], [4.79, 0.436, 16.241], [0.055, 0.243, 23.484], [4.06, 0.248, 21.902], [9.256, 1.996, 23.858], [2.644, 1.996, 22.387], [7.891, 5.494, 22.374], [9.254, 5.499, 23.854], [6.451, 8.99, 23.903], [0.756, 0.632, 18.78], [1.198, 1.995, 23.91], [5.306, 0.241, 23.487], [4.058, 3.744, 21.903], [5.419, 0.751, 14.367], [7.909, 2.934, 15.084], [6.776, 3.742, 22.096], [6.711, 5.952, 18.467], [5.304, 7.242, 23.481], [3.241, 3.318, 12.049], [5.305, 3.743, 23.488], [7.893, 1.994, 22.38], [5.532, 5.67, 16.738], [2.595, 5.496, 20.292], [1.527, 3.745, 22.097], [8.138, 5.415, 16.465], [3.038, 8.951, 20.136], [9.305, 7.243, 21.891], [6.777, 0.243, 22.093], [8.042, 5.56, 20.204], [5.173, 5.412, 19.68], [9.802, 4.352, 16.002], [0.052, 3.744, 23.486], [6.835, 9.365, 18.267], [2.641, 5.496, 22.381], [1.197, 5.497, 23.904], [9.309, 0.248, 21.896], [9.251, 3.07, 17.474], [4.055, 7.242, 21.897], [6.45, 1.991, 23.907], [3.93, 0.199, 19.809], [8.593, 1.969, 20.142], [3.532, 4.545, 14.794], [9.523, 0.105, 19.673], [3.555, 0.856, 17.924], [5.803, 10.488, 19.532], [8.024, 7.489, 18.202], [6.664, 0.909, 17.173], [0.052, 7.244, 23.478], [8.098, 9.076, 20.294], [1.524, 7.245, 22.086], [4.007, 8.992, 23.853], [7.891, 8.993, 22.373], [6.906, 6.478, 15.139], [2.862, 1.907, 20.215], [6.775, 7.244, 22.085], [1.199, 8.991, 23.903], [9.256, 7.364, 19.8], [9.256, 8.995, 23.848], [4.005, 5.497, 23.858], [0.715, 3.473, 19.185], [8.397, 10.202, 14.919], [0.775, 9.667, 12.679], [0.236, 7.335, 11.483], [10.399, 5.772, 19.33], [5.558, 9.208, 16.686], [4.984, 3.18, 11.463], [5.444, 7.806, 11.37], [0.766, 5.216, 16.896], [4.194, 4.378, 16.463], [4.91, 1.39, 11.679], [7.912, 8.058, 14.864], [0.145, 8.739, 19.578], [3.047, 3.979, 17.877], [0.67, 2.738, 11.833], [4.026, 5.513, 13.317], [6.084, 3.142, 13.014], [5.036, 3.278, 19.893], [5.052, 6.664, 14.126], [1.405, 8.974, 17.741], [1.553, 5.299, 18.628]]}, "structure_after_r2SCAN": {"cell_angstrom": [10.5, 10.5, 29.0], "elements": "O O Si O O O O Si Si O O Si O O O Si O O Si Si Si O O Si O O O Si O O Si Si O O O O O Si Si O O O Si Si O O Si O O Si O O O O O O O O O Si O Si Si O O O O Si Si O O Si Hf O O O Hf Hf O O O Hf O Hf O Hf Hf O O Hf Hf O O O O Hf O O O O Hf Hf O Hf Hf O O O O O O O O O Hf Hf Hf Hf O O O O O Hf O O Hf O O O O Hf O O O Hf Hf O O O Hf O O O Pb Pb O O O Ti O O Ti O O O O O Ti O Pb O Pb Ti", "tags": "10001011101011000110110111110011001110110101000100010101111001010000100011221212111121222222212221121212211211221112122212211111111212221122122111111111111111111111", "positions_angstrom": [[7.909, 6.678, 11.482], [0.514, 7.755, 7.888], [7.578, 5.099, 5.926], [5.448, 2.96, 7.281], [1.932, 1.239, 13.387], [6.96, 9.418, 5.709], [9.195, 10.36, 12.416], [6.294, 6.458, 11.196], [3.137, 0.267, 9.448], [1.35, 4.02, 5.342], [1.409, 1.916, 16.079], [0.034, 3.964, 6.326], [2.21, 0.869, 10.718], [2.876, 10.32, 15.344], [3.249, 5.728, 5.572], [6.077, 6.374, 8.18], [7.47, 6.648, 5.353], [9.626, 6.273, 9.379], [1.942, 1.994, 11.933], [3.808, 7.034, 6.336], [7.286, 3.592, 13.596], [5.324, 5.312, 11.878], [5.039, 7.69, 5.508], [9.901, 3.565, 12.511], [9.857, 4.856, 11.549], [8.079, 9.521, 10.032], [7.695, 1.305, 10.455], [4.167, 8.786, 11.215], [6.71, 7.757, 7.613], [0.316, 5.029, 7.518], [7.939, 0.395, 9.11], [5.254, 0.291, 12.787], [4.504, 6.445, 7.71], [2.979, 3.756, 7.413], [10.308, 3.92, 14.023], [4.345, 9.83, 10.002], [7.424, 5.2, 13.802], [4.164, 3.02, 8.238], [9.421, 6.278, 10.976], [0.31, 10.27, 14.819], [4.05, 3.232, 5.09], [1.733, 6.064, 9.653], [5.555, 2.891, 5.674], [1.616, 0.752, 14.978], [9.461, 0.794, 8.52], [3.743, 1.508, 8.646], [9.966, 0.881, 6.991], [6.692, 10.15, 12.373], [0.534, 10.145, 6.678], [2.902, 4.169, 5.822], [2.411, 9.718, 8.418], [6.266, 6.011, 9.68], [6.595, 4.036, 5.162], [8.369, 3.004, 12.53], [0.008, 2.388, 6.714], [2.446, 6.763, 18.05], [4.116, 9.626, 12.598], [2.503, 6.035, 12.374], [2.705, 8.117, 10.96], [0.559, 6.25, 8.529], [9.084, 4.483, 5.761], [7.952, -0.045, 11.415], [1.488, 8.949, 7.332], [4.638, 3.634, 9.669], [8.576, 0.774, 6.181], [6.12, 1.372, 5.499], [6.996, 5.216, 7.462], [7.029, 0.372, 6.435], [1.802, 6.774, 11.136], [2.605, 8.134, 6.446], [6.599, 0.377, 8.06], [6.583, 7.89, 5.989], [1.785, 2.039, 18.111], [5.494, 7.597, 18.868], [6.304, 5.377, 23.768], [1.385, 0.129, 21.962], [7.099, 2.566, 16.891], [2.496, 8.876, 22.244], [5.099, 2.819, 16.388], [9.162, 3.628, 21.764], [7.035, 3.768, 18.495], [3.744, 6.913, 19.608], [8.597, 10.061, 17.845], [9.084, 3.684, 19.415], [3.861, 1.879, 23.733], [4.696, 0.232, 16.137], [-0.091, 0.126, 23.35], [3.915, 0.13, 21.768], [9.11, 1.879, 23.724], [2.499, 1.879, 22.253], [7.746, 5.376, 22.241], [9.108, 5.382, 23.72], [6.305, 8.872, 23.769], [0.64, 0.522, 18.633], [1.052, 1.877, 23.777], [5.16, 0.124, 23.354], [3.912, 3.626, 21.769], [5.367, 0.715, 14.313], [7.741, 2.939, 15.03], [6.631, 3.625, 21.962], [6.592, 5.843, 18.39], [5.159, 7.124, 23.347], [3.034, 3.201, 11.924], [5.16, 3.625, 23.354], [7.747, 1.876, 22.246], [5.447, 5.61, 16.653], [2.44, 5.392, 20.158], [1.382, 3.627, 21.963], [8.072, 5.412, 16.412], [2.894, 8.827, 19.981], [9.159, 7.126, 21.757], [6.632, 0.126, 21.959], [7.913, 5.457, 20.082], [5.012, 5.276, 19.532], [9.646, 4.279, 15.894], [-0.093, 3.627, 23.352], [6.733, 9.24, 18.179], [2.496, 5.379, 22.247], [1.051, 5.38, 23.771], [9.163, 0.131, 21.762], [9.128, 2.975, 17.34], [3.91, 7.124, 21.763], [6.304, 1.873, 23.773], [3.806, 0.064, 19.686], [8.48, 1.854, 19.99], [3.537, 4.553, 14.716], [9.417, -0.0, 19.542], [3.449, 0.699, 17.788], [5.667, 10.343, 19.433], [7.893, 7.396, 18.086], [6.516, 0.75, 17.101], [-0.093, 7.126, 23.344], [7.973, 8.972, 20.154], [1.378, 7.127, 21.952], [3.862, 8.875, 23.719], [7.746, 8.876, 22.239], [6.87, 6.54, 15.145], [2.727, 1.785, 20.072], [6.63, 7.126, 21.952], [1.053, 8.874, 23.769], [9.141, 7.252, 19.677], [9.111, 8.878, 23.714], [3.86, 5.38, 23.724], [0.584, 3.361, 19.046], [8.378, 10.179, 14.918], [0.715, 9.539, 12.652], [0.225, 7.221, 11.499], [10.266, 5.67, 19.165], [5.504, 9.007, 16.534], [4.81, 3.178, 11.469], [5.439, 7.816, 11.316], [0.672, 5.07, 16.749], [4.126, 4.314, 16.398], [4.924, 1.39, 11.623], [8.0, 8.032, 14.809], [0.021, 8.631, 19.456], [2.949, 3.867, 17.794], [0.432, 2.545, 11.763], [4.061, 5.614, 13.331], [5.803, 3.235, 13.108], [4.886, 3.143, 19.759], [5.027, 6.805, 14.128], [1.276, 8.859, 17.604], [1.434, 5.181, 18.483]]}, "run_times": ["melt and quench of 2 cells with the learned potential PET-MAD, 64 runs (164 atoms): 3,334 to 6,077 s each on 4 vCPUs (AMD EPYC).", "r²SCAN relaxation, 127 runs (164 atoms): 115 to 1,108 s each on 16 vCPUs (AMD EPYC, Intel Xeon).", "HSE06 single point, 4 runs (164 atoms): 477 to 693 s each on 16 vCPUs (AMD EPYC)."]}